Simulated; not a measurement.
{"defect": "a dangling bond on Ge, backed by three Ge", "passivant": "OH", "place": "0.8 Å into the Ge from interface 1, Ge(001) under GeO₂", "stack": "GeO₂ on Ge(001)", "series": ["one dangling bond's passivants (at H98, a dangling bond on Ge, backed by three Ge) in a stack of GeO₂ on Ge(001), by the passivant", "OH on the dangling bonds in a stack of GeO₂ on Ge(001)"], "model": "The clean cell has 193 atoms and is 11.4 × 11.4 Å in the plane. It repeats 18 Å of Ge and 11 Å of amorphous GeO₂, with no vacuum. In the plane the Ge has r²SCAN's lattice constant (a = 5.677 Å). The film is one small, fully bonded network of about 3.6 g/cm³, which stands in for the glass. The channel's atoms with one, two and three bonds to O number 4, 4 and 0 at interface 1, and 1, 4 and 3 at interface 2. The cell is one of 48 networks that were annealed by switching bonds under a model of springs, with six H atoms on chosen sorts of site. The learned potential PET-MAD relaxed the lowest, and r²SCAN chose among eight for a low energy, a clean gap, a small field in the channel and a usual density. The cell was aged until 47 anneals and pushes with PET-MAD proposed nothing that r²SCAN put 0.01 eV lower. r²SCAN then relaxed its atoms and its period. A real interface has many local structures, and this is only one.", "method": "Plane-wave PAW DFT in our DFT code, with waves that fade out about a cutoff of 510 eV and end at 561, the one k-point (¼, ¼, ¼) and 0.01 eV of Gaussian smearing. The meta-GGA r²SCAN and the screened hybrid HSE06 each relaxed all the atoms, at a fixed lattice. The learned potential PET-MAD, which knows no charge, relaxed 10 starts of the bare defect and 50 with the passivant, and proposed their forms. Rough neutral single points, and then the relaxed states' orbitals, suggested which charges could be stable with the Fermi level between about -1.6 and 1.6 eV on HSE06's scale below. No charge past ±4 was tried, nor past ±2 in a cell that differs from the clean one only by an O atom or an added H. r²SCAN relaxed the likeliest forms, and any that were built by rule, with the charge +1, 0 or −1 when bare and 0 with the passivant. In each charge that the passivated one held, it also relaxed any new form among the lowest two that another learned potential found from those forms and 32 or more distortions. For the passivated defect that search had two rounds, whose starts and forms are counted together, repeats included. The second had more and other distortions, and handed up to twice as many forms to r²SCAN. HSE06 relaxed the lowest of them, and further starts. Each charge's lowest state was then solved again with a free spin and a search for lower electronic states. A charge counts only if it stays at the defect, and its periodic images are removed by this study's own solution of Komsa and Pasquarello's model for layered dielectrics. The single points are only of the charges that HSE06 holds. So small a cell can't show a shallow level. A layer's band edges are calculated apart, in the same functional on a k-mesh, and lined up by the potential at its inner atoms. They are the bulk material's, and lack a thin layer's confinement, though a monolayer's are those of the lone sheet. A crystal's have r²SCAN's shift from spin–orbit coupling, which nothing else has, and a glass's lie in the tails of its bands. No energy has vibrations or temperature.", "known_errors": "Against 10 measured activation energies of H₂'s reaction with dangling bonds and of the H's loss, with zero-point terms, HSE06 was 0.35 eV off on average (16% of their size). That missed our marks, but beat predicting no change between like cases. The others' mean misses were: HISS 0.36 eV (17%), r²SCAN 0.39 eV (18%). At the Si and Ge of a channel, its barriers counted from H₂ in the gas were on average 0.33 eV too low (21%), and its energies to free an H atom 0.48 eV too high (18%). Some of the measured barriers count from H₂ dissolved in the oxide, which could move that first error by 0.1 eV (6%) either way. Those are all in Si, SiGe, SiC or SiO₂, and no other material's, passivant's or step's energy was checked. r²SCAN's anharmonic X–H stretches were on average 2.6% from 12 measured ones, some of them on free surfaces. That failed our check, as it did no better between like cases than predicting no change. Against 10 measured levels of dangling bonds at Si and SiC under SiO₂, HSE06 was 0.58 eV off on average (28% of the gap). That failed our check, as it did no better between like cases than predicting no change. On Si its +1/0 levels were on average 0.31 eV too low (28%), and its 0/−1 levels 0.13 eV too high (12%). On SiC those of a C adatom over a second-layer C, which may not be the measured centre, were 2.01 eV too high (62%). Against 46 measured levels of main-group defects in bulk crystals, placed in the middle of such stacks' channels, HSE06 gave a value for 43, and was 0.13 eV off on average (7% of the gap). That missed our marks, but beat predicting no change between like cases. Against 24 measured levels of transition metals placed likewise, HSE06 was 0.18 eV off on average (13% of the gap). That passed our check. Against 9 measured levels in insulators, which are less surely assigned, HSE06 gave a value for 7, and was 0.54 eV off on average (8% of the insulator's calculated gap), mostly too low. That missed our marks, but beat predicting no change between like cases. Against 36 measured valence offsets at insulators, HSE06 was 0.73 eV off on average (36% of their size), mostly too low. That missed our marks, but beat predicting no change between like cases. HSE06's isotropic hyperfine couplings were a median of 22% from 9 measured ones. That missed our marks, but beat predicting no change between like cases. This stack's HSE06 barrier for holes from Ge into amorphous GeO₂, as a mean over its interfaces, is 0.64 eV (16%) under the median of 3 laboratories' measurements, which span 0.9 eV. A 4×4 k-mesh moved r²SCAN's formation energies of seven defects by up to 0.03 eV (about 1%) in a stack on Si that is 12 Å wide, and a Si vacancy's by 0.18 eV (about 5%) in one of 11 Å. The search for forms had one round unless the method says two, and it can miss a lower one, above all in a glass. After one round, a harder search put some charge over 0.1 eV lower in r²SCAN in 18 of 70 random defects, by 0.55 eV on average (19% of those formation energies) and up to 1.3. After two, a third round did so in 8 of 50 others, by 0.47 eV on average (23% of those formation energies) and up to 1.0. A state with fewer than two unpaired electrons had our DFT code's light search for lower electronic states, and its standard one lowered none of 180 such states. In 139 defects, VASP's r²SCAN levels on the same structures differed by 0.02 eV on average (0.8% of the first layer's HSE06 gap). In 73 cases drawn at random, a wider search from another seed found a passivated form over 0.1 eV lower in r²SCAN for 21, by up to 3.44 eV (74% of its binding energy). In 69 cases, VASP's r²SCAN binding energy on the same structures differed by 0.03 eV on average (0.5%).", "notes": ["The stack was built round an H atom at this site, so a larger passivant may have less room than one that was there as the insulator grew.", "In each charge the search preferred forms in which the passivant stays as a cap on that atom. One with other bonds can be lower.", "Bare: At a level outside the gap of Ge, one of the two charges would in time give its carrier to those bands. It stays at the defect here, since this thin cell's gap is wider or its own atoms hold it.", "With the passivant: No other charge was run, as no form had an orbital at the defect that could take one in that range. This cell can't show a shallow level.", "With the passivant: The defect may have further levels in its own layer's wider gap, since a charge whose orbital lies in the bands of Ge can't be kept on it here."], "conventions": "Edges, levels and orbitals count from each functional's own valence edge of Ge, where that layer comes nearest to the bare defect. A built-in field makes that edge vary with depth, which moves any energy that changes the charge. A binding energy is what it takes to remove the passivant, and a reaction energy is negative where passivation gives energy off. An energy at an edge or at mid-gap has the Fermi level there in Ge, and each defect in its lowest held charge. Atoms keep their numbers in the clean stack, added ones follow those, and z runs across the layers. Each near atom is at its periodic image nearest the defect, so a bond may cross the cell's edge. An IAO charge is an atom's charge in our DFT code's intrinsic atomic orbitals.", "band_edges_eV": {"HSE06": {"Ge": {"valence": 0.0, "conduction": 0.67}, "amorphous GeO₂": {"valence": -3.55, "conduction": 1.64}}, "HISS": {"Ge": {"valence": 0.0, "conduction": 0.93}, "amorphous GeO₂": {"valence": -4.05, "conduction": 2.23}}, "TASK": {"Ge": {"valence": 0.0, "conduction": 0.73}, "amorphous GeO₂": {"valence": -3.13, "conduction": 2.1}}, "r²SCAN": {"Ge": {"valence": 0.0, "conduction": 0.26}, "amorphous GeO₂": {"valence": -2.88, "conduction": 1.06}}, "G₀W₀ from HSE06, in the bulk crystal, on HSE06's scale, with no like correction to the defect's levels": {"known_error": "G₀W₀'s edges aren't shown to be better than the hybrids'.", "Ge": {"valence": -0.51, "conduction": 0.27}}}, "binding_energy_eV": {"against a free OH radical": {"with both in charge 0": {"HSE06": 3.44, "HISS": 3.54, "r²SCAN": 3.53}, "at the valence edge": {"HSE06": 3.44, "HISS": 3.54, "r²SCAN": 3.39}, "at mid-gap": {"HSE06": 3.16, "HISS": 3.39, "r²SCAN": 3.26}, "at the conduction edge": {"HSE06": 2.83, "HISS": 2.93, "r²SCAN": 3.12}}}, "reaction_energy_at_mid-gap_eV": {"exchanging atoms with O₂ molecules and H₂ molecules": {"HSE06": -2.77, "HISS": -3.16, "r²SCAN": -2.81}, "from H₂O, giving off 1/2 H₂": {"HSE06": -0.16, "HISS": -0.41, "r²SCAN": -0.32}}, "effect on the gap of Ge": {"bare, it has a deep level in the gap; with the passivant, it is neutral across the gap": ["HSE06", "HISS"], "bare, it has the charge −1 across the gap, as a fixed charge or an ionised acceptor; with the passivant, it is neutral across the gap": ["r²SCAN"]}, "lowest_held_charges_as_the_Fermi_level_rises_through_that_gap": {"bare": {"HSE06": ["0", "−1"], "HISS": ["0", "−1"], "TASK": ["−1"], "r²SCAN": ["−1"]}, "passivated": {"HSE06": ["0"], "HISS": ["0"], "r²SCAN": ["0"]}}, "charge_transition_levels_eV": {"bare": {"+1/0": {"HSE06": -0.39, "HISS": -0.3, "TASK": -0.68}, "0/−1": {"HSE06": 0.06, "HISS": 0.32, "TASK": -0.1, "r²SCAN": -0.14}}, "passivated": "No deep level was found."}, "agreement_of_the_functionals": {"spread_of_the_binding_energy_at_mid-gap": "0.23 eV, or 7% of HSE06's binding energy", "all_give_the_reaction_with_the_elements_one_sign": true, "all_give_one_effect_on_the_gap": false}, "bare_at_mid-gap_in_HSE06": [{"charge": "−1", "net_spin_moment_mu_B": 0, "atoms": [{"atom": "Ge93", "bonds_angstrom": {"Ge87": 2.465, "Ge97": 2.485, "Ge82": 2.522}, "bond_angles_degrees": [95.7, 97.2, 98.5], "iao_charge": -0.11, "iao_charge_in_the_clean_stack": 0.02}], "largest_move_of_a_host_atom_angstrom": {"within 5 Å": 0.53, "beyond": 0.05}, "localised_orbitals": [{"eV": -0.26, "spin": "both", "filling": 1.0, "share_on_the_near_atoms": 0.54, "largest_shares": {"Ge93": 0.27, "Ge97": 0.06, "Ge87": 0.06, "Ge92": 0.05}}], "included_correction_for_periodic_images_eV": 0.05}], "passivated_in_HSE06": [{"charge": "0", "net_spin_moment_mu_B": 0, "atoms": [{"atom": "O194", "bonds_angstrom": {"H195": 0.976, "Ge93": 1.754}, "bond_angles_degrees": [119.3], "iao_charge": -0.79}, {"atom": "H195", "bonds_angstrom": {"O194": 0.976}, "iao_charge": 0.38}, {"atom": "Ge93", "bonds_angstrom": {"O194": 1.754, "Ge87": 2.424, "Ge97": 2.432, "Ge82": 2.483}, "bond_angles_degrees": [89.9, 106.8, 111.2, 113.9, 115.9, 118.6], "iao_charge": 0.46, "iao_charge_in_the_clean_stack": 0.02}], "new_bonds_angstrom": {"Ge93–O194": 1.75, "O194–H195": 0.98}, "largest_move_of_a_host_atom_angstrom": {"within 5 Å": 0.14, "beyond": 0.1}, "included_correction_for_periodic_images_eV": 0.0, "near_atoms_angstrom": {"O194": [0.01, 0.03, 0.51], "H195": [0.75, 0.65, 0.38], "Ge93": [-0.76, -0.68, -0.89], "O182": [1.83, 1.85, 0.48], "Ge97": [-2.11, -2.09, 0.57], "Ge87": [0.62, -1.85, -2.5], "Ge82": [-2.19, 0.89, -2.18], "O134": [-2.82, -0.73, 1.44], "O150": [1.72, -2.98, 0.33], "Ge94": [2.26, 2.56, -1.09], "Ge127": [1.57, 2.67, 2.0], "O139": [-1.09, 0.25, 3.55], "O183": [-1.27, -3.05, 1.8], "O133": [1.34, 1.52, 3.28], "Ge96": [2.48, -2.78, -1.27], "O164": [0.07, 3.55, 1.73], "Ge118": [-2.71, -0.19, 3.08], "O192": [4.12, -0.23, 0.53], "Ge86": [3.37, 0.89, -2.46], "Ge79": [-0.93, -3.35, -3.67], "Ge74": [-3.72, -0.49, -3.55]}}], "hydrogen's_vibrations_in_r²SCAN": {"charge": "0", "stretches_with_only_that_bond's_atoms_moving_per_cm": [{"bond": "O194–H195", "length_angstrom": 0.981, "with_H": {"harmonic": 3341, "anharmonic_fundamental": 3013}, "with_D": {"harmonic": 2432, "anharmonic_fundamental": 2261}}]}, "higher_forms_with_the_passivant": {"charge 0": {"r²SCAN": [{"eV_higher": 0.05, "net_spin_moment_mu_B": 0, "new_bonds_angstrom": {"Ge93–O194": 1.77, "O194–H195": 0.98}}]}}, "run_times": ["r²SCAN relaxation in our DFT code, 8 runs (192 to 193 atoms): 115 to 343 s each on 16 vCPUs (AMD EPYC).", "search of the defect's forms with the learned potential PET-MAD, 3 runs (192 to 194 atoms): 100 to 381 s each on 16 vCPUs (AMD EPYC).", "r²SCAN single point with a search for lower states in our DFT code, 4 runs (192 to 193 atoms): 159 to 509 s each on 16 vCPUs (AMD EPYC).", "r²SCAN rough single points on the proposed forms in our DFT code, 3 runs (192 to 194 atoms): 82 to 188 s each on 16 vCPUs (AMD EPYC, Intel Xeon, Intel Xeon 6975P-C).", "HSE06 relaxation in our DFT code (193 atoms): 317 s on 32 vCPUs (AMD EPYC).", "HSE06 single point with a search for lower states in our DFT code, 3 runs (192 to 193 atoms): 44 to 48 s each on one H200.", "HSE06 relaxation in our DFT code, 2 runs (192 atoms): 18 to 29 s each on one H200.", "HSE06 relaxation in our DFT code, 2 runs (192 to 194 atoms): 16 to 25 s each on one H100.", "HSE06 single point with a search for lower states in our DFT code, 2 runs (192 to 194 atoms): 48 to 49 s each on one H100.", "HISS single point with a search for lower states in our DFT code, 2 runs (192 to 194 atoms): 58 to 79 s each on one H100.", "HISS single point with a search for lower states in our DFT code, 3 runs (192 to 193 atoms): 57 to 104 s each on one H200.", "TASK single point with a search for lower states in our DFT code, 4 runs (192 to 193 atoms): 150 to 409 s each on 16 vCPUs (AMD EPYC).", "r²SCAN relaxation in our DFT code, 6 runs (194 atoms): 13 to 26 s each on one H100.", "relaxations with a learned potential, and not DFT, 2 runs (194 atoms): 6 to 13 s each on one shared H100.", "r²SCAN single point with a search for lower states in our DFT code (194 atoms): 13 s on one H100.", "r²SCAN displacements of hydrogen in our DFT code (194 atoms): 549 s on 16 vCPUs (Intel Xeon 6975P-C)."]}